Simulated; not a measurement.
{"formula": "Ca4SbAsO", "space_group": "I4mm", "property": "Mössbauer parameters", "of": {"nucleus": "121Sb"}, "method": {"name": "r²SCAN", "program": "dft", "known_error": "In our tests its isomer shifts missed 16 measured ones by 0.5 mm/s on average, and its quadrupole couplings missed 83 measured ones of various elements, three of them Sb's, by 10% in the median."}, "notes": ["The parameters are for atoms at rest. Velocities are for the γ ray of 37.13 keV. The coupling is eQVzz, for the ground level's tabulated quadrupole moment Q of −543 mb (Stone, IAEA, INDC(NDS)-0833, 2021).", "The isomer shift is against InSb, from the density at the nucleus by a straight line that is fitted to the measured shifts of 16 sites. In our tests that line put InSb itself at +0.47 mm/s, and not at zero. How well it ranks similar crystals hasn't been tested.", "Spin–orbit coupling is left out, which can move the gradients at and beside Sb. In our tests it moved some heavy elements' by next to nothing, and Bi's in Bi₂Se₃ by over half.", "The remaining notes are on the crystal's structure and ground state.", "The gap in r²SCAN is typically 20 to 30% too narrow, by our tests.", "With spin–orbit coupling a gap in r²SCAN is usually too narrow, so it needn't be nearer the real one than the gap without."], "structure": {"cell": {"a": 4.594, "c": 16.121}, "sites": [["Ca", "2a", 0, 0, 0], ["Ca", "2a", 0, 0, 0.3458], ["Ca", "4b", 0, 0.5, 0.1581], ["Sb", "2a", 0, 0, 0.8026], ["As", "2a", 0, 0, 0.5286], ["O", "2a", 0, 0, 0.1462]], "relaxed_in": "r²SCAN", "starting_structure": "a calculated one, made by putting other elements into a structure from the Materials Project or the Crystallography Open Database and relaxing it with the learned potential PET-OMat"}, "values": {"sites": {"Sb": {"isomer_shift_mm_per_s": 1.82, "quadrupole_coupling_mm_per_s": 0.77, "Vzz_1e21_V_per_m2": -1.75, "asymmetry": 0, "Vzz_axis": "along c (towards a neighbouring Ca)"}}}, "ground_state": {"method": "r²SCAN", "program": "dft", "energy_above_hull_meV_per_atom": 1, "magnetic_order": "none"}, "notes_on_the_results": {"notes": ["By Löwdin's projections, Sb's valence shell holds 1.55 s and 4.32 p electrons, of which the p orbital along the axis of Vzz holds 1.44 electrons, and the two across it 1.44 each on average. These counts move charge from anions to cations, so they compare only between sites with like neighbours, and to about 0.03 electron. In our tests an imbalance of under 0.2 electron followed the gradient poorly. In a few test crystals an s electron was worth about −19 mm/s of shift, and a p electron +1."]}, "run_times": {"this_property": ["r²SCAN single point with electric field gradients (7 atoms, 243 k-points): 9 s on 4 vCPUs (AMD EPYC).", "r²SCAN single point (7 atoms, 243 k-points): 14 s on 4 vCPUs (AMD EPYC).", "Together these used 92 vCPU-seconds."]}}